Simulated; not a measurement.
{"formula": "BaSeO4", "space_group": "Pnma", "property": "surface energy and band edges", "of": {"face": "(2 1 0)", "termination": "O, with O at 0.44 Å and 2 O at 1.05 Å beneath it as cut"}, "method": {"name": "r²SCAN on a slab, with HSE06 for the band edges that are marked so", "program": "dft", "known_error": "In our tests on ten faces, ionisation energies were on average 0.4 eV off in HSE06 and 0.8 in r²SCAN, and up to 1.1 and 1.7 too low (MgO), and seven faces' affinities 0.3 and 0.4 eV off on average, and up to 0.9 and 1.2; the surface energy is untested."}, "notes": ["The band edges are the crystal's own, and leave out the face's states in the gap.", "The cut breaks 14.9 Ba–O (2.70 to 3.16 Å) bonds per nm², for the two new faces together.", "The slab is bare and stoichiometric. A learned potential (PET-OMat) chose its cut and starting positions, from which r²SCAN relaxed it, with its middle held. A reconstruction may have been missed.", "The remaining notes are on the crystal's structure and ground state.", "The gap in r²SCAN is typically 20 to 30% too narrow, by our tests."], "structure": {"cell": {"a": 9.043, "b": 5.694, "c": 7.383}, "sites": [["Ba", "4c", 0.1819, 0.25, 0.1583], ["Se", "4c", 0.0649, 0.25, 0.6847], ["O", "4c", 0.2022, 0.25, 0.5388], ["O", "4c", 0.4018, 0.25, 0.911], ["O", "8d", 0.0808, 0.0158, 0.8157]], "relaxed_in": "r²SCAN", "starting_structure": "a measured one from the Crystallography Open Database", "slab": {"atoms": 120, "thickness_A": 17.7, "surface_cell": {"a": 7.38, "b": 14.54, "gamma": 90.0}}}, "values": {"surface_energy_J_per_m2": 0.38, "ionisation_energy_eV": 8.09, "electron_affinity_eV": 3.22, "ionisation_energy_hse06_eV": 8.98, "electron_affinity_hse06_eV": 2.83, "gap_at_face_eV": 4.35, "filled_surface_states_above_valence_top_eV": 0.53, "tensile_surface_stress_averaged_over_directions_N_per_m": 1.0, "outer_atoms_move_out_from_slab_middle_A": {"O": 0.14}}, "ground_state": {"method": "r²SCAN", "program": "dft", "energy_above_hull_meV_per_atom": 0, "magnetic_order": "none"}, "run_times": {"this_property": ["The learned potential PET-OMat, first guess at the structure, which DFT may not use (24 atoms): 11 s on 4 vCPUs (AMD EPYC).", "The learned potential PET-OMat, screening and relaxations of candidate slabs, 3 runs (at most 128 atoms): from 3.7 min (1 face) to 17 min (12 faces) on 16 vCPUs (AMD EPYC), summing to 28 min.", "r²SCAN relaxation in a fixed cell, 7 runs (cell with vacuum): from 21 s (48 atoms, 6 k-points, 5 steps) to 2.4 min (96 atoms, 6 k-points, 9 steps) on 16 vCPUs (AMD EPYC), summing to 8.4 min.", "r²SCAN single point, 9 runs (cell with vacuum): from 16 s (48 atoms, 6 k-points) to 63 s (96 atoms, 6 k-points) on 16 vCPUs (AMD EPYC), summing to 5.5 min.", "r²SCAN single point, 5 runs: from 11 s (24 atoms, 36 k-points) to 49 s (48 atoms, 6 k-points, cell with vacuum) on 4 vCPUs (AMD EPYC), summing to 1.9 min.", "r²SCAN single point with band energies, 3 runs (cell with vacuum): from 79 s (72 atoms, 12 k-points, bands at 18 k-points) to 2.7 min (120 atoms, 6 k-points, bands at 14 k-points) on 16 vCPUs (AMD EPYC), summing to 6.1 min.", "r²SCAN single point with band energies, 2 runs (24 atoms, bands at 1 k-point): 14 s (18 k-points) and 17 s (24 k-points) on 4 vCPUs (AMD EPYC).", "HSE06 single point with band energies (24 atoms, 18 k-points, bands at 3 k-points): 29 s on 16 vCPUs (AMD EPYC).", "HSE06 single point (72 atoms, 2 k-points, cell with vacuum): 15 min on 32 vCPUs (AMD EPYC).", "HSE06 single point, 2 runs (48 atoms, 6 k-points, cell with vacuum): 11 to 13 min each on 16 vCPUs (AMD EPYC).", "Together these used 27 vCPU-hours.", "These runs were for 4 cuts of its faces together."]}}